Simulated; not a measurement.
{"guest": "O", "face": "TiSi(210)", "about": "O in place of Ti, from the face inwards. That bears on whether it gathers at the face of a growing film of TiSi, or is buried in it. The face was cut from the crystal with a = 6.52, b = 3.63, c = 4.99 Å, with Si and Ti outermost.", "method": "Plane-wave PAW DFT in VASP 6.6.1, with its usual datasets at 450 eV. rev-vdW-DF2 made the structures, from the proposals of the learned potential PET-MAD. RPBE, BEEF-vdW and r²SCAN+rVV10 are single points on those, with all lengths scaled to each one's own lattice. The face is an ideal one, in a small cell with no other defect, and energies are electronic unless they say otherwise. The slab is Ti40Si40, 10.6 Å thick with its lowest 24 atoms held, in a cell of 0.97 nm² by 24 Å. Its k-mesh is 2×2 shifted for structures and 3×4 shifted for energies, which are extrapolated from a Gaussian smearing of 0.2 eV, and have a dipole correction. The slab's runs have no spin, and each state was tested for a magnet from one start in rev-vdW-DF2. Against rev-vdW-DF2's, lengths are +1.0% in RPBE, +0.1% in BEEF-vdW, -0.2% in r²SCAN+rVV10. The guest is counted from H2O less H2, in the gas, and the atom that it replaces from solid Ti, which needn't be in equilibrium with this compound.", "search": "One Ti atom was replaced in each of 4 of its planes. At each site, PET-MAD relaxed 32 starts up to 1.5 Å off the site, and DFT the lowest one or two that stayed within 2.4 Å of it and left the other atoms on theirs. Any structure in which whole planes of the film had slid was set aside, even if lower, since these values are for the unfaulted film. The guest may be lower between the atoms, on top of the face, or where a neighbour has filled the site, none of which is sought here, and nor is any barrier.", "known_errors": ["Our check against measurements, mostly quoted ones, had only lone atoms in pure metals, with no halogen and only two on a lattice site. It added the interstitials' zero-point energies. For the deepest H's energy against the enthalpy of solution in the bulk, in 14 cases (H), rev-vdW-DF2 was off by a mean 0.11 eV (24% of their mean size), and by 21% in the changes between them, which met our mark. The first figure is 42% in RPBE, 52% in BEEF-vdW and 23% in r²SCAN+rVV10. For the face's state against the deepest, beside the enthalpy of segregation, in 15 cases (C, S, Si and H), rev-vdW-DF2 was off by a mean 0.29 eV (23% of their mean size), and by 56% in the changes between them, which missed our mark. The first figure is 25% in RPBE, 25% in BEEF-vdW and 30% in r²SCAN+rVV10. Those on a lattice site were off by 0.70 eV (50%) and 0.75 eV (79%), against measurements that we had marked beforehand as weak.", "In random samples, the differences between a case's states and tops moved by a mean 0.01 eV (1% of their mean size) and at most 0.10 eV, in 174 cases, with two more k-points each way in rev-vdW-DF2. Lone atoms' formation energies then moved by a mean 0.01 eV (1% of their mean size) and at most 0.14 eV, in 171 cases. The Bader charges' grid wasn't tested.", "Our DFT code, a second code with its own datasets, differed on the energies between states and tops by a mean 0.02 eV (1% of their mean size) and at most 0.14 eV, in 122 cases, and in r²SCAN+rVV10 by a mean 0.02 eV (1% of their mean size) and at most 0.15 eV, in 122 cases. It didn't repeat the formation energies.", "On lattice sites, a larger slab moved those differences in rev-vdW-DF2 by a mean 0.11 eV (13% of their mean size) and at most 0.53 eV, in 18 cases, and the formation energies by a mean 0.09 eV (5% of their mean size) and at most 0.59 eV, in 20 cases.", "Between the atoms, a larger slab moved those differences in rev-vdW-DF2 by a mean 0.08 eV (4% of their mean size) and at most 0.37 eV, in 9 cases, and the formation energies by a mean 0.05 eV (4% of their mean size) and at most 0.20 eV, in 9 cases.", "With three times the starts, on the same potential, 1 of 119 states and 1 of 15 tops were new or over 0.05 eV lower."], "sites": [{"site_under_the_outermost_atoms_Å": 0.4, "the_guest_lies": "beside or over the vacancy, rather than in it", "formation_energy_eV": {"rev-vdW-DF2": 1.68, "RPBE": 2.05, "BEEF-vdW": 1.86, "r²SCAN+rVV10": 2.02, "range": "0.37 eV, 19% of their mean size", "signs": "agree"}, "energy_over_that_at_5.1_Å_eV": {"rev-vdW-DF2": -1.48, "RPBE": -1.62, "BEEF-vdW": -1.64, "r²SCAN+rVV10": -1.51, "range": "0.16 eV, 10% of their mean size", "signs": "agree"}, "in_rev-vdW-DF2": {"move_off_the_site_Å": 2.12, "height_over_the_clean_face's_outermost_atoms_Å": 0.42, "nearest_neighbours_Å": {"Si": [1.72], "Ti": [1.84]}, "bader_charge_e": -1.31, "largest_move_of_a_film_atom_Å": 0.27, "it_and_its_neighbours_Å": "O 0.00 0.00 0.42; Si 0.37 1.35 -0.58; Ti -1.22 -0.77 -0.73"}}, {"site_under_the_outermost_atoms_Å": 0.8, "the_guest_lies": "beside or over the vacancy, rather than in it", "formation_energy_eV": {"rev-vdW-DF2": 2.19, "RPBE": 2.51, "BEEF-vdW": 2.32, "r²SCAN+rVV10": 2.52, "range": "0.33 eV, 14% of their mean size", "signs": "agree"}, "energy_over_that_at_5.1_Å_eV": {"rev-vdW-DF2": -0.97, "RPBE": -1.16, "BEEF-vdW": -1.18, "r²SCAN+rVV10": -1.02, "range": "0.21 eV, 19% of their mean size", "signs": "agree"}, "in_rev-vdW-DF2": {"move_off_the_site_Å": 2.33, "height_over_the_clean_face's_outermost_atoms_Å": 0.46, "nearest_neighbours_Å": {"Si": [1.72], "Ti": [1.86]}, "bader_charge_e": -1.3, "largest_move_of_a_film_atom_Å": 0.17, "it_and_its_neighbours_Å": "O 0.00 0.00 0.46; Si -0.37 -1.18 -0.74; Ti -0.92 1.37 -0.39"}}, {"site_under_the_outermost_atoms_Å": 3.1, "the_guest_lies": "beside or over the vacancy, rather than in it", "formation_energy_eV": {"rev-vdW-DF2": 2.32, "RPBE": 2.87, "BEEF-vdW": 2.71, "r²SCAN+rVV10": 2.61, "range": "0.55 eV, 21% of their mean size", "signs": "agree"}, "energy_over_that_at_5.1_Å_eV": {"rev-vdW-DF2": -0.83, "RPBE": -0.79, "BEEF-vdW": -0.8, "r²SCAN+rVV10": -0.93, "range": "0.14 eV, 17% of their mean size", "signs": "agree"}, "in_rev-vdW-DF2": {"move_off_the_site_Å": 1.67, "height_over_the_clean_face's_outermost_atoms_Å": -2.17, "nearest_neighbours_Å": {"Si": [1.83], "Ti": [2.02, 2.06, 2.07]}, "bader_charge_e": -1.4, "largest_move_of_a_film_atom_Å": 0.41, "it_and_its_neighbours_Å": "O 0.00 0.00 -2.17; Si 1.20 -0.59 -3.42; Ti -1.38 0.49 -0.77; Ti 0.76 1.87 -2.60; Ti 1.38 -0.71 -0.79"}}, {"site_under_the_outermost_atoms_Å": 5.1, "the_guest_lies": "beside or over the vacancy, rather than in it", "formation_energy_eV": {"rev-vdW-DF2": 3.15, "RPBE": 3.67, "BEEF-vdW": 3.5, "r²SCAN+rVV10": 3.54, "range": "0.52 eV, 15% of their mean size", "signs": "agree"}, "in_rev-vdW-DF2": {"move_off_the_site_Å": 1.73, "height_over_the_clean_face's_outermost_atoms_Å": -3.96, "nearest_neighbours_Å": {"Si": [1.82], "Ti": [2.04, 2.12]}, "bader_charge_e": -1.41, "largest_move_of_a_film_atom_Å": 0.2, "it_and_its_neighbours_Å": "O 0.00 0.00 -3.96; Si -1.23 0.59 -2.76; Ti 1.45 0.52 -2.62; Ti -0.53 -1.90 -3.19"}}], "doubts": ["Some of these results are doubtful; see the notes after them."], "notes_on_the_results": {"doubts": ["The state at 0.4 Å isn't the lowest that was found. A structure with the guest over 2.4 Å from the site lies 1.02 eV lower, in rev-vdW-DF2 on the structures' mesh, and such structures weren't sought for themselves.", "The state at 0.8 Å isn't the lowest that was found. A structure with the guest over 2.4 Å from the site lies 1.02 eV lower, in rev-vdW-DF2 on the structures' mesh, and such structures weren't sought for themselves."]}, "run_times": ["rev-vdW-DF2 single points on a crystal at several volumes in VASP, 2 runs (2 to 8 atoms): 539 to 549 s each on 16 vCPUs (AMD EPYC, Intel Xeon).", "RPBE single points on a crystal at several volumes in VASP, 2 runs (2 to 8 atoms): 63 to 211 s each on 16 vCPUs (AMD EPYC, Intel Xeon).", "BEEF-vdW single points on a crystal at several volumes in VASP, 2 runs (2 to 8 atoms): 542 to 566 s each on 16 vCPUs (AMD EPYC, Intel Xeon).", "r²SCAN+rVV10 single points on a crystal at several volumes in VASP, 2 runs (2 to 8 atoms): 160 to 863 s each on 16 vCPUs (AMD EPYC).", "a search with the learned potential PET-MAD, 5 runs (80 atoms): 83 to 110 s each on 16 vCPUs (AMD EPYC).", "rev-vdW-DF2 relaxation of a slab in VASP, with the learned potential PET-MAD choosing the steps, 11 runs (80 atoms): 687 to 1,286 s each on 16 vCPUs (AMD EPYC, Intel Xeon).", "rev-vdW-DF2 single point on a slab in VASP, with Bader's charges by critic2, 6 runs (80 atoms): 1,134 to 4,116 s each on 16 vCPUs (AMD EPYC, Intel Xeon).", "RPBE, BEEF-vdW and r²SCAN+rVV10 single points on a slab in VASP, 5 runs (80 atoms): 4,253 to 6,242 s each on 16 vCPUs (AMD EPYC, Intel Xeon).", "rev-vdW-DF2 test for spin in VASP, 5 runs (80 atoms): 1,367 to 1,802 s each on 16 vCPUs (AMD EPYC).", "rev-vdW-DF2 relaxation of a molecule, and its single points in four functionals, in VASP, 2 runs (2 to 3 atoms): 132 to 209 s each on 16 vCPUs (AMD EPYC)."]}